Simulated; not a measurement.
{"film": "Rh", "face": "Rh(211)", "precursor": "RhCp(CO)2", "co_reactants": ["H2O"], "abbreviations": {"CpH": "cyclopentadiene, C5H6", "Cp": "cyclopentadienyl, C5H5"}, "about": "A calculated cycle of thermal atomic layer deposition (ALD), in growth on one face of the film itself, so it says nothing of nucleation on another material. Its values are calculated, and use a measurement only where they say so. The precursor and the process may never have been tried, and volatility wasn't calculated. * marks an adsorbed species, (g) a gas and (s) a solid. Formulas show which atoms are joined, and no multiple bonds.", "caveat": "In rev-vdW-DF2's tests of this slab with Cl, CO and an adatom, a finer k-mesh than the energies' moved an energy of adsorption by up to 0.02 eV (1.3%), a wider cell (where the site was the same) by 0.006 eV (0.4%), and more held layers by 0.03 eV (1.7%), where the percentages are of those energies' mean size. The clean slab has no moment in rev-vdW-DF2, but r²SCAN+rVV10 has a magnetic state that is 2 meV an atom lower, which isn't used.", "series": ["Thermal ALD on Rh(211) with H2O, in which the metal's precursor changes", "Thermal ALD on Rh(211) from RhCp(CO)2, in which the co-reactant changes", "Thermal ALD from RhCp(CO)2 and H2O, in which the film or its face changes"], "conditions": "RhCp(CO)2 at 10 Pa for 2 s, then H2O at 100 Pa for 10 s, each followed by 5 s in vacuum.", "method": {"slab": "The slab was cut from the crystal at rev-vdW-DF2's lattice (a = 3.811 Å), and is 8.4 Å thick, with its lowest 50% of atoms held. It has (111) terraces three atoms wide, between (100) steps.", "dft": "Plane-wave PAW DFT in our DFT code. Each adsorbed fragment and each step was calculated alone on a slab about 11 to 14 Å wide. Learned potentials proposed poses and paths, and rev-vdW-DF2 gave the structures and the adsorbates' harmonic vibrations. r²SCAN+rVV10, optB88-vdW and RPBE are single points on those. optB88-vdW is close kin to rev-vdW-DF2, so their agreement shows little. RPBE has no dispersion, and can leave a molecule unbound on those structures, which acts as a false barrier to its landing, so its kinetics means little for bulky precursors.", "network": "The steps were listed by rule: the loss of each ligand, the scissions of small fragments, chosen transfers of H and of ligands, and the ways to volatile products. A step outside that list may be faster. A metal complex or silane that any of our cycles doses is taken only in the pose in which it lands, even where a step makes it on the face. Some have a form that is lower by 0.2 to about 2 eV, so such a step can be far too slow. A larger ligand breaks down only by the one or two routes that a rough search with the learned potential PET-MAD found easiest, and takes H in one order. That choice matters: for one Ru precursor, adding other cycles' carbon fragments cut the growth 7 to 600 times, and the precursor's own deposition thousands of times.", "rates": "Harmonic transition-state theory, on the adsorbates' own modes less a saddle's lowest, with those under 50 cm⁻¹ raised to that, and ideal gases with their full entropy. There's no tunnelling, and equivalent paths count once. Diffusion and a molecule's landing in its adsorbed state are assumed to have no barrier. An atom joins or leaves a solid, with no barrier, as a bare adatom. On a flat face a lone one usually lies well above the solid, so the last ligand may leave more easily at a real step or island. A metal atom can also do so with one of the face's O, as at a kink, and in a further run with one halogen. Either can give etching, which may or may not be real. Where DFT's layers of a compound film's own elements, or of Al or Zn, gather into islands, atoms also pass straight between those and the solids, which can speed etching as well as growth, though a step's values are a lone adatom's. Other atoms first have to leave theirs.", "simulation": "Our own mean-field rate equations, with 15 sites a nm² and nothing fitted to measurements, ran from the clean face for up to 100 cycles. Residues can go on building up for thousands, so even a growth that isn't marked as still changing may later fall, or stop. By-products never return, one with a metal, Si or B but no C or H leaves no faster than its vapour pressure in that functional allows (where it isn't also a reactant, and the calculated solids and 100 Pa of O2 can make it up; RPBE's is often many powers of ten above the others', and can give false etching), and the face keeps its structure. In a cycle, residues stay on top and block the face, and a solid that their chemical potentials favour is only noted. The precursor was also run by itself, on the steps that all its cycles on this face share, and once more with its metal's carbides, nitrides, oxides and phosphides free to grow and one atomic layer of the film within reach. Any carbon of its own can also become graphite, with no barrier, in a third such run, and in no other. In those three its own O, and its N except on a nitride, are crowded as its other fragments are. No other solid has a surface of its own, so the model can miss the growth of an oxide that ends a real window. The cycles ended sooner only where they repeated exactly, or were very slow to integrate. Any others are marked as still changing if their deposit varied by over 5% plus 0.005 atoms a nm² in the last 30, unless they swing. A swing's mean can depend on the time steps. Bare foreign adatoms that are under 1e-20 a site name no solid, unless the face also holds islands of them, or bare carbon chains.", "crowding": "A fragment's binding weakens as in DFT's layers of it, or of one with the same two or more atoms other than H, and steeply beyond the densest, which a small cell can make too sharp for a large ligand. Any other, and NH3, is raised by the layer's spreading pressure times its van der Waals footprint, and if it's volatile by at most its binding. Any attraction in DFT's layers is left out, unless single atoms gather into islands. A gas with a calculated vapour pressure counts as volatile above 1e-4 Pa, a sharp switch that can itself start or stop the growth. Only this cycle's own layers lend their curves, so another cycle on this face may crowd the same fragment differently. A molecule that may lie on top of the layer takes almost no room, so one that evaporates slowly can pile up past a layer. A metal complex's saddle is raised as its reactants are, and any other by the mean of its two sides. There are no hydrogen bonds between unlike species, so NH3 and H2O are hindered too much. In 5678 of our rev-vdW-DF2 calculations of a fragment or a saddle in a layer of another, made after this rule was chosen, the mean rise was 0.52 eV, and 0.80 eV by this rule, whose mean error was 0.50 eV (77% of the rises' mean size). 40% of those layers were of O, CO, Cl or F, and 75% on pure metals. A full layer can jam, since a step's products need their whole size in it, which can give a false lack of growth. Growth can be very sensitive to those sizes: making one residue 7% smaller cut one cycle's a hundredfold, and giving fragments that differ only in H their own sizes, in place of one, moved some onsets by over 200 K, in several functionals alike. The model also assumes that H crowds only H, that bare metal atoms crowd only each other, that a co-reactant's own O, N, halogen, Si, B, Al or Zn species crowd only each other (but for O beside a halide or oxide precursor), and that all the rest crowd each other. In DFT's layers those groups do crowd each other. The assumption stands in for a real layer's defects and for reactions on top of it, so the groups' amounts can add up to more than a real face holds. One further run has a single group. Where a layer was calculated in two cells, and its lone fragment binds more strongly in the wider one than in the narrower, that gain is left out, as is any smaller repulsion."}, "checks_against_measurements": ["This model missed our pass mark against published processes (70% of each outcome right, and temperatures within 50 K, better than guessing their median and 75% in order). So did an earlier version, whose cases guided its changes. It ran at its own doses, on flat faces, and is fitted to no case, but wasn't built blind to any. Growth counted, self-limited or not, at any temperature that the paper tried, unless one foreign solid stayed favoured. The figures are rev-vdW-DF2's. Its new cases are too few for a pass. Of 6 processes that grew the metal, it grew it in 3, but all of those are just old cases with one more dose. In 6 that grew an oxide or a nitride, it grew no metal, but nothing else either. For 7 precursors, its temperatures of decomposition were a mean 219 K from the published ones (42% of the absolute temperature; +162 K with its sign), or 120 K (23%; +40 K) if their carbon can become graphite, against 85 K for guessing their median. Many of the published ones are only upper bounds, and one is disputed. On the old cases, which are no test of the changes, it grew the metal in 19 of the 24 that did (RPBE in 4, and rev-vdW-DF2 in 2 if every adsorbate crowds every other), and wrongly in 3 of the 11 that didn't. It was off by 78 K (16%; +58 K) in 18 lowest reported temperatures of growth, against 47 K for guessing, and by 267 K (50%; +255 K) in 8 of decomposition, or 126 K (24%; +37 K) with graphite, against 86 K. Temperatures outside 50 to 650 °C count as those ends, and without graphite 9 of the 15 precursors didn't decompose below 650 °C. Most of the processes that grew the metal burn the ligands of Ru, Rh or Ir, and none confirms the model's growth from a chloride, or of a silicide or an aluminide.", "Against the tabulated enthalpies of 26 whole reactions of 12 precursors (halides, carbonyls and RuO₄), for each molecule of precursor, the mean absolute error was 1.57 eV (47% of the mean size) in rev-vdW-DF2, 1.59 (47%) in r²SCAN+rVV10, 1.94 (57%) in optB88-vdW and 1.76 (52%) in RPBE. Every one was too far uphill in every method, so the methods' spread doesn't show this error. VASP repeated three of them in all but RPBE, and was a further 0.05 to 0.36 eV uphill (2% to 13% of the error). In rev-vdW-DF2, 93 differences between them of over 0.3 eV (5.1 on average) were 15% off, and 95% had the right sign. So rev-vdW-DF2 missed our pass mark (0.5 eV and 15%). For 3 that burn two precursors' ligands, the mean absolute error was 5.53 eV (8.9% of the mean size) in rev-vdW-DF2, 4.46 (7.1%) in r²SCAN+rVV10, 5.67 (9.1%) in optB88-vdW and 4.88 (7.8%) in RPBE. So rev-vdW-DF2 missed our pass mark (the same).", "Against 15 barriers of small molecules on Ru, Rh, Ir and NiAl, derived from measurements (three are those of functionals that match molecular beams, one of them RPBE), the mean absolute error was 0.41 eV (46% of the mean size) in rev-vdW-DF2, 0.50 (55%) in r²SCAN+rVV10, 0.35 (39%) in optB88-vdW and 0.16 (18%) in RPBE. On average rev-vdW-DF2 put the 7 from the gas 0.56 eV (77%) too low, the 5 splittings on the surface 0.29 eV (31%) too low and the 3 recombinations 0.28 eV (22%) too high. In rev-vdW-DF2, 29 differences between them of over 0.2 eV (0.87 on average) were 58% off, and 86% had the right sign. So rev-vdW-DF2 missed our pass mark (0.2 eV and 25%, with differences under 50% off and 85% right in sign). RPBE met it. Trends between faces are barely tested. No measured case had a halogen, a precursor or a large ligand, or was on Mo or a silicide.", "Against 9 binding energies of H, O and small molecules on Ru, Rh and Ir, derived from measurements, the mean absolute error was 0.33 eV (29% of the mean size) in rev-vdW-DF2, 0.49 (43%) in r²SCAN+rVV10, 0.33 (29%) in optB88-vdW and 0.29 (25%) in RPBE. In rev-vdW-DF2, all of them were too strong. RPBE's error is mostly that of NH₃ and two alkanes, which it binds too weakly or not at all. In rev-vdW-DF2, 7 differences between them of over 0.2 eV (0.61 on average) were 25% off, and 100% had the right sign. So rev-vdW-DF2 missed our pass mark (0.2 eV and 25%, with differences under 50% off and 85% right in sign). Trends between faces are barely tested. No measured case had a halogen, a precursor or a large ligand, or was on Mo or a compound."], "this_network": {"fragments": 56, "steps": {"with a saddle": 80, "with no saddle on their lowest proposed path": 2, "with an estimated top": 1}, "layers": 12}, "how_steps_are_given": "Each functional's list is the reaction energy and the barrier (electronic, in eV), and log10 of the rate constant per second at 200, 300 and 400 °C. All are for the bare face, and count from reactants that lie apart, so crowding changes them. A rate is the constant times each reactant's coverage, and a landing's is for one site at its dose's pressure. The bonds and the prefactor are rev-vdW-DF2's, and the prefactor goes with the electronic barrier at 300 °C. The lists of fastest steps rank only scissions, chosen transfers and desorption, and not additions or most other reverse steps, which may be faster.", "cycle": {"simulation": "rev-vdW-DF2's at 325 °C", "outcome": "self-limited growth", "its last cycle's balance for each Rh atom, to two figures, without traces but with side reactions, which an endless supply of gas can make huge": "RhCp(CO)2(g) + 9 H2O(g) → Rh(s) + 4.1 CO2(g) + 2.8 CO(g) + 12 H2(g)", "route": "One closed route along that cycle's net flows, for one unit of Rh. Others run beside it, so its net reaction needn't be the balance.", "net": {"reaction": "RhCp(CO)2(g) + 12 H2O(g) → Rh(s) + 7 CO2(g) + 29/2 H2(g)", "electronic energy, and free energy at 200, 300 and 400 °C with each gas at 1 bar, in eV": {"rev-vdW-DF2": [3.73, -2.8, -3.64, -4.52], "r²SCAN+rVV10": [4.83, -1.69, -2.53, -3.41], "optB88-vdW": [3.13, -3.39, -4.23, -5.11], "RPBE": [3.54, -2.98, -3.82, -4.7]}, "agreement": "The functionals agree on the sign at 300 °C, where they differ by up to 1.70 eV, or 48% of its mean size.", "by_other_methods": {"about": "Enthalpy at 298 K, partly from measurement. The gases and the solid's free atoms are in each method, in Gaussians, with rev-vdW-DF2's vibrations. The atoms condense by their elements' measured enthalpies of sublimation (CRC Handbook, 2000), and a compound forms from its elements in rev-vdW-DF2. It has no spin–orbit coupling, whose lowering of a heavy atom would put deposition further downhill. No rate or simulation uses it. Against the tabulated enthalpies of 12 reductions of gaseous halides and oxides by H₂, the mean absolute error was 0.46 eV (20% of the mean size) in ωB97M-V, 0.55 (23%) in ωB97M(2) and 0.35 (15%) in CCSD(T). So ωB97M-V missed our pass mark (0.5 eV and 15%). On the 26 reactions by which the slabs' methods were checked, the mean absolute error was 0.72 eV (21% of the mean size) in ωB97M-V, 0.85 (25%) in ωB97M(2) and 0.32 (9.4%) in CCSD(T). On the 3 that burn ligands, the mean absolute error was 1.68 eV (2.7% of the mean size) in ωB97M-V, 1.68 (2.7%) in ωB97M(2) and 0.32 (2.1%) in CCSD(T) (on the 1 that gave a value). No scored case had Rh or Ir.", "enthalpy_at_25_°C_eV": {"CCSD(T)": 3.58, "ωB97M-V": 3.04, "ωB97M(2)": 3.31}}}, "doses": [{"dose": "RhCp(CO)2", "sum": "RhCp(CO)2(g) + 3 O* → Rh(s) + CCHCHCHC* + 2 CO2(g) + H2O(g)", "steps": [{"step": "RhCp(CO)2(g) → RhCp(CO)2*", "rev-vdW-DF2": [-4.8, 0.0, 3.7, 3.7, 3.7], "r²SCAN+rVV10": [-5.38, 0.0, 3.7, 3.7, 3.7], "optB88-vdW": [-4.64, 0.0, 3.7, 3.7, 3.7], "RPBE": [-2.58, 0.0, 3.7, 3.7, 3.7]}, {"step": "RhCp(CO)2* → RhCp(CO)* + CO*", "rev-vdW-DF2": [-0.29, 0.18, 11.1, 11.4, 11.7], "r²SCAN+rVV10": [-0.33, 0.18, 11.1, 11.4, 11.7], "optB88-vdW": [-0.32, 0.16, 11.3, 11.6, 11.8], "RPBE": [-0.39, 0.13, 11.6, 11.9, 12.1], "bonds_at_the_saddle": "Rh–C 2.52 Å", "log10_prefactor": 13.0}, {"step": "RhCp(CO)* → Rh(Cp)* + CO*", "rev-vdW-DF2": [-0.15, 0.36, 9.3, 9.9, 10.4], "r²SCAN+rVV10": [-0.14, 0.35, 9.4, 10.1, 10.5], "optB88-vdW": [-0.15, 0.37, 9.3, 9.9, 10.4], "RPBE": [-0.25, 0.34, 9.6, 10.2, 10.6], "bonds_at_the_saddle": "Rh–C 2.70 Å", "log10_prefactor": 13.1}, {"step": "Rh(Cp)* → Rh* + (Cp)*", "rev-vdW-DF2": [0.12, 0.44, 8.0, 8.8, 9.4], "r²SCAN+rVV10": [0.14, 0.46, 7.9, 8.7, 9.3], "optB88-vdW": [0.11, 0.43, 8.1, 8.9, 9.5], "RPBE": [0.16, 0.58, 6.6, 7.6, 8.4], "bonds_at_the_saddle": "Rh–C 2.90 Å", "log10_prefactor": 12.7}, {"step": "(Cp)* → cyclo[CCHCHCHCH]* + H*", "rev-vdW-DF2": [0.12, 0.76, 6.8, 8.0, 8.8], "r²SCAN+rVV10": [-0.07, 0.64, 8.1, 9.1, 9.7], "optB88-vdW": [0.25, 0.91, 5.2, 6.7, 7.7], "RPBE": [0.53, 1.18, 2.4, 4.4, 5.7], "bonds_at_the_saddle": "C–H 1.58 Å", "log10_prefactor": 14.7}, {"step": "cyclo[CCHCHCHCH]* → cyclo[CCCHCHCH]* + H*", "rev-vdW-DF2": [0.24, 0.83, 5.5, 6.8, 7.7], "r²SCAN+rVV10": [0.27, 0.91, 4.6, 6.1, 7.1], "optB88-vdW": [0.27, 0.9, 4.8, 6.2, 7.3], "RPBE": [0.31, 0.83, 5.5, 6.8, 7.8], "bonds_at_the_saddle": "C–H 1.57 Å", "log10_prefactor": 14.1}, {"step": "cyclo[CCCHCHCH]* → CCHCHCHC*", "rev-vdW-DF2": [-1.0, 0.44, 9.0, 9.8, 10.3], "r²SCAN+rVV10": [-1.07, 0.44, 9.1, 9.8, 10.4], "optB88-vdW": [-1.0, 0.48, 8.6, 9.4, 10.0], "RPBE": [-1.07, 0.36, 9.9, 10.5, 10.9], "bonds_at_the_saddle": "C–C 1.85 Å", "log10_prefactor": 13.7}, {"step": "Rh* → Rh(s)", "reaction_energy_eV": {"rev-vdW-DF2": -0.4, "r²SCAN+rVV10": -0.39, "optB88-vdW": -0.38, "RPBE": -0.34}}, {"step": "CO* + O* → CO2*", "times": "2", "rev-vdW-DF2": [0.62, 1.23, -1.0, 1.3, 2.9], "r²SCAN+rVV10": [0.47, 1.14, -0.1, 2.0, 3.5], "optB88-vdW": [0.7, 1.29, -1.7, 0.7, 2.4], "RPBE": [1.05, 1.63, -5.2, -2.2, -0.1], "bonds_at_the_saddle": "C–O 1.89 Å", "log10_prefactor": 12.1}, {"step": "CO2* → CO2(g)", "times": "2", "rev-vdW-DF2": [0.69, 0.69, 9.2, 10.5, 11.4], "r²SCAN+rVV10": [1.05, 1.05, 5.5, 7.4, 8.7], "optB88-vdW": [0.61, 0.61, 10.0, 11.2, 11.9], "RPBE": [-0.37, 0.0, 13.0, 13.1, 13.1], "log10_prefactor": 16.6}, {"step": "H* + O* → OH*", "times": "2", "rev-vdW-DF2": [-0.11, 0.82, 5.0, 6.4, 7.4], "r²SCAN+rVV10": [-0.13, 0.86, 4.5, 6.1, 7.1], "optB88-vdW": [-0.13, 0.88, 4.3, 5.9, 7.0], "RPBE": [-0.14, 0.95, 3.6, 5.3, 6.5], "bonds_at_the_saddle": "O–H 1.46 Å", "log10_prefactor": 13.6}, {"step": "2 OH* → H2O* + O*", "rev-vdW-DF2": [0.6, 0.68, 6.3, 7.4, 8.1], "r²SCAN+rVV10": [0.72, 0.75, 5.6, 6.7, 7.6], "optB88-vdW": [0.62, 0.68, 6.3, 7.3, 8.1], "RPBE": [0.54, 0.8, 5.0, 6.3, 7.2], "bonds_at_the_saddle": "O–H 1.30 Å, H–O 1.16 Å", "log10_prefactor": 13.3}, {"step": "H2O* → H2O(g)", "rev-vdW-DF2": [0.65, 0.65, 8.3, 9.4, 10.0], "r²SCAN+rVV10": [0.8, 0.8, 6.8, 8.1, 8.9], "optB88-vdW": [0.65, 0.65, 8.3, 9.3, 10.0], "RPBE": [0.23, 0.23, 12.8, 13.0, 13.1], "log10_prefactor": 15.1}]}, {"dose": "H2O", "sum": "CCHCHCHC* + 13 H2O(g) → 5 CO2(g) + 29/2 H2(g) + 3 O*", "steps": [{"step": "CCHCHCHC* → CHCHC* + CHC*", "rev-vdW-DF2": [-0.08, 1.17, 1.4, 3.5, 5.0], "r²SCAN+rVV10": [-0.24, 1.15, 1.6, 3.7, 5.1], "optB88-vdW": [-0.01, 1.24, 0.7, 2.9, 4.4], "RPBE": [-0.09, 1.22, 0.9, 3.0, 4.6], "bonds_at_the_saddle": "C–C 2.01 Å", "log10_prefactor": 13.8}, {"step": "CHCHC* → CHC* + CH*", "rev-vdW-DF2": [-0.37, 1.21, 0.7, 2.9, 4.4], "r²SCAN+rVV10": [-0.51, 1.26, 0.2, 2.5, 4.1], "optB88-vdW": [-0.24, 1.28, -0.1, 2.3, 3.9], "RPBE": [-0.22, 1.25, 0.3, 2.5, 4.1], "bonds_at_the_saddle": "C–C 1.70 Å", "log10_prefactor": 13.5}, {"step": "H2O(g) → H2O*", "times": "13", "rev-vdW-DF2": [-0.65, 0.0, 5.3, 5.2, 5.2], "r²SCAN+rVV10": [-0.8, 0.0, 5.3, 5.2, 5.2], "optB88-vdW": [-0.65, 0.0, 5.3, 5.2, 5.2], "RPBE": [-0.23, 0.0, 5.3, 5.2, 5.2]}, {"step": "CHC* → C2* + H*", "times": "2", "rev-vdW-DF2": [0.39, 1.05, 3.4, 5.1, 6.4], "r²SCAN+rVV10": [0.32, 1.05, 3.4, 5.2, 6.4], "optB88-vdW": [0.44, 1.11, 2.7, 4.6, 5.9], "RPBE": [0.48, 1.13, 2.5, 4.5, 5.8], "bonds_at_the_saddle": "C–H 1.56 Å", "log10_prefactor": 14.4}, {"step": "CH* → C* + H*", "rev-vdW-DF2": [-0.16, 0.72, 6.8, 7.9, 8.7], "r²SCAN+rVV10": [-0.24, 0.72, 6.8, 7.9, 8.7], "optB88-vdW": [-0.09, 0.81, 5.8, 7.1, 8.0], "RPBE": [-0.11, 0.77, 6.2, 7.5, 8.3], "bonds_at_the_saddle": "C–H 1.37 Å", "log10_prefactor": 14.2}, {"step": "2 H* → H2*, with no saddle by assumption", "times": "29/2", "note": "Many starts of H2* fell apart as they relaxed on the learned potential PET-MAD, so the simulation lets it split and rejoin with no saddle, beside any path that has one. DFT didn't test that.", "reaction_energy_eV": {"rev-vdW-DF2": 0.54, "r²SCAN+rVV10": 0.6, "optB88-vdW": 0.52, "RPBE": 0.48}}, {"step": "H2* → H2(g)", "times": "29/2", "rev-vdW-DF2": [0.59, 0.59, 8.3, 9.3, 10.0], "r²SCAN+rVV10": [0.75, 0.75, 6.5, 7.8, 8.7], "optB88-vdW": [0.52, 0.52, 9.0, 9.8, 10.4], "RPBE": [0.38, 0.38, 10.5, 11.1, 11.5], "log10_prefactor": 14.4}, {"step": "CCO* → CO* + C*", "times": "2", "rev-vdW-DF2": [-0.96, 0.45, 8.7, 9.5, 10.1], "r²SCAN+rVV10": [-1.08, 0.47, 8.5, 9.4, 10.0], "optB88-vdW": [-0.93, 0.45, 8.7, 9.5, 10.1], "RPBE": [-1.0, 0.44, 8.8, 9.6, 10.2], "bonds_at_the_saddle": "C–C 1.90 Å", "log10_prefactor": 13.5}, {"step": "CO2* → CO2(g)", "times": "5", "values": "as above"}, {"step": "C2* + O* → CCO*", "times": "2", "rev-vdW-DF2": [-0.06, 1.77, -6.2, -2.9, -0.6], "r²SCAN+rVV10": [0.02, 1.87, -7.2, -3.8, -1.3], "optB88-vdW": [-0.08, 1.73, -5.8, -2.6, -0.3], "RPBE": [-0.25, 1.9, -7.6, -4.1, -1.6], "bonds_at_the_saddle": "C–O 2.06 Å", "log10_prefactor": 12.7}, {"step": "H2O* + O* → 2 OH*", "times": "13", "rev-vdW-DF2": [-0.6, 0.07, 11.5, 11.4, 11.3], "r²SCAN+rVV10": [-0.72, 0.03, 11.9, 11.8, 11.6], "optB88-vdW": [-0.62, 0.06, 11.6, 11.5, 11.4], "RPBE": [-0.54, 0.27, 9.4, 9.7, 9.9], "bonds_at_the_saddle": "O–H 1.30 Å, H–O 1.16 Å", "log10_prefactor": 12.0}, {"step": "OH* → H* + O*", "times": "26", "rev-vdW-DF2": [0.11, 0.94, 4.9, 6.4, 7.4], "r²SCAN+rVV10": [0.13, 0.99, 4.3, 5.8, 6.9], "optB88-vdW": [0.13, 1.01, 4.1, 5.7, 6.8], "RPBE": [0.14, 1.09, 3.3, 5.0, 6.2], "bonds_at_the_saddle": "O–H 1.46 Å", "log10_prefactor": 14.6}, {"step": "C* + O* → CO*", "times": "3", "rev-vdW-DF2": [-0.45, 1.25, -0.7, 1.6, 3.3], "r²SCAN+rVV10": [-0.34, 1.33, -1.5, 1.0, 2.7], "optB88-vdW": [-0.59, 1.19, 0.0, 2.2, 3.7], "RPBE": [-0.75, 1.32, -1.4, 1.0, 2.8], "bonds_at_the_saddle": "C–O 2.04 Å", "log10_prefactor": 12.7}, {"step": "CO* + O* → CO2*", "times": "5", "values": "as above"}]}]}, "competing_reactions": {"fastest_steps_of_each_reactant_and_ligand": {"RhCp(CO)2*": [{"step": "RhCp(CO)2* → RhCp(CO)* + CO*", "values": "as above"}, {"step": "RhCp(CO)2* → Rh(CO)2* + (Cp)*", "note": "Its lowest proposed path had no saddle. Any further barrier is the height of a pose on that path over the lowest one.", "rev-vdW-DF2": [-0.16, 0.31, 10.7, 11.4, 11.9], "r²SCAN+rVV10": [-0.19, 0.36, 10.1, 10.9, 11.5], "optB88-vdW": [-0.18, 0.23, 11.6, 12.1, 12.5], "RPBE": [-0.25, 0.14, 12.5, 12.8, 13.1], "log10_prefactor": 14.1}, {"step": "RhCp(CO)2* → Rh(cyclo[CCHCHCHCH])(CO)2* + H*", "rev-vdW-DF2": [0.12, 0.51, 8.5, 9.3, 9.9], "r²SCAN+rVV10": [0.08, 0.52, 8.4, 9.2, 9.8], "optB88-vdW": [0.16, 0.56, 8.0, 8.9, 9.5], "RPBE": [0.3, 0.59, 7.6, 8.6, 9.3], "bonds_at_the_saddle": "C–H 1.79 Å", "log10_prefactor": 13.8}, {"step": "RhCp(CO)2* → RhCp(CO)2(g)", "rev-vdW-DF2": [4.8, 4.8, -32.6, -23.7, -17.5], "r²SCAN+rVV10": [5.38, 5.38, -38.8, -28.8, -21.8], "optB88-vdW": [4.64, 4.64, -31.0, -22.3, -16.3], "RPBE": [2.58, 2.58, -9.0, -4.2, -0.8], "log10_prefactor": 18.5}], "H2O*": [{"step": "H2O* + O* → 2 OH*", "values": "as above"}, {"step": "H2O* → H2O(g)", "values": "as above"}, {"step": "H2O* → OH* + H*", "rev-vdW-DF2": [-0.49, 0.64, 7.2, 8.0, 8.6], "r²SCAN+rVV10": [-0.58, 0.65, 7.1, 8.0, 8.6], "optB88-vdW": [-0.49, 0.69, 6.6, 7.6, 8.2], "RPBE": [-0.4, 0.86, 4.8, 6.1, 6.9], "bonds_at_the_saddle": "O–H 1.38 Å", "log10_prefactor": 13.7}], "(Cp)*": [{"step": "(Cp)* → cyclo[CCHCHCHCH]* + H*", "values": "as above"}], "CO*": [{"step": "CO* → C* + O*", "rev-vdW-DF2": [0.45, 1.7, -5.8, -2.8, -0.6], "r²SCAN+rVV10": [0.34, 1.67, -5.5, -2.5, -0.4], "optB88-vdW": [0.59, 1.78, -6.7, -3.5, -1.2], "RPBE": [0.75, 2.07, -9.8, -6.0, -3.4], "bonds_at_the_saddle": "C–O 2.04 Å", "log10_prefactor": 12.2}, {"step": "CO* → CO(g)", "rev-vdW-DF2": [2.17, 2.17, -6.7, -2.8, -0.1], "r²SCAN+rVV10": [2.37, 2.37, -8.8, -4.5, -1.6], "optB88-vdW": [2.11, 2.11, -6.1, -2.3, 0.3], "RPBE": [1.76, 1.76, -2.3, 0.9, 3.0], "log10_prefactor": 16.3}]}, "the_precursor_alone": {"about": "One dose and purge of the precursor on the clean face at 400 °C, in rev-vdW-DF2's simulation.", "gases_given_off_less_taken_up_per_nm2": {"CO(g)": 7.3, "H2(g)": 4.8, "RhCp(CO)2(g)": -3.6, "C2H2(g)": 0.66}, "left_on_each_nm2": {"CHCHC*": 2.9, "C2*": 2.5, "C*": 0.71, "CCHCHCHC*": 0.48}, "one_of_its_routes": "RhCp(CO)2(g) → Rh(s) + CHCHC* + 2 CO(g) + 3/2 H2(g) + C2*", "steps": [{"step": "RhCp(CO)2(g) → RhCp(CO)2*", "values": "as above"}, {"step": "RhCp(CO)2* → RhCp(CO)* + CO*", "values": "as above"}, {"step": "RhCp(CO)* → Rh(Cp)* + CO*", "values": "as above"}, {"step": "Rh(Cp)* → Rh* + (Cp)*", "values": "as above"}, {"step": "(Cp)* → cyclo[CCHCHCHCH]* + H*", "values": "as above"}, {"step": "cyclo[CCHCHCHCH]* → cyclo[CCCHCHCH]* + H*", "values": "as above"}, {"step": "cyclo[CCCHCHCH]* → CCHCHCHC*", "values": "as above"}, {"step": "CCHCHCHC* → CHCHC* + CHC*", "values": "as above"}, {"step": "CHC* → C2* + H*", "values": "as above"}, {"step": "CO* → CO(g)", "times": "2", "values": "as above"}, {"step": "2 H* → H2*, with no saddle by assumption", "times": "3/2", "values": "as above"}, {"step": "H2* → H2(g)", "times": "3/2", "values": "as above"}, {"step": "Rh* → Rh(s)", "values": "as above"}]}, "by_thermodynamics": {"about": "Each reactant's most favourable overall reaction by itself or with the film, whatever its rate, among the calculated solids and this network's gases, by rev-vdW-DF2's free energy at 300 °C.", "RhCp(CO)2": {"reaction": "RhCp(CO)2(g) → Rh(s) + 19/4 C(s) + CO2(g) + 5/4 CH4(g)", "electronic energy, and free energy at 200, 300 and 400 °C with each gas at 1 bar, in eV": {"rev-vdW-DF2": [-3.49, -3.92, -4.01, -4.08], "r²SCAN+rVV10": [-3.61, -4.04, -4.12, -4.2], "optB88-vdW": [-3.52, -3.95, -4.04, -4.11], "RPBE": [-2.49, -2.91, -3.0, -3.07]}, "agreement": "The functionals agree on the sign at 300 °C, where they differ by up to 1.12 eV, or 30% of its mean size."}, "H2O": "none"}, "decomposition_in_the_gas": {"method": "Single points in Gaussian bases in our DFT code, on PBE0-D3(BJ) structures, for the single steps that a search with the learned potential OrbMol-v2 found likeliest. Saddles have transition-state theory's rates, and bonds that break without one a ceiling, from rejoining at every collision. The rates are for 10 Pa of the vapour in 100 Pa of N2, and are forward ones alone, so less is lost where the products rejoin. Surfaces, chains and routes of several steps aren't counted, and can be far faster. Against 5 measured rates of silanes' and aluminium alkyls' eliminations at high pressure, the rates were off by a mean factor of 18.1 in ωB97M-V, 19.8 in PBE0-D3(BJ) and 86.0 in r²SCAN-D4. As free-energy barriers, in ωB97M-V, 8 differences between them of over 0.2 eV (0.68 on average) were 29% off, and 100% had the right sign. So ωB97M-V missed our pass mark (tenfold, with differences under 50% off and 85% right in sign). No transition metal's rate was checked, nor the slowing at low pressure. These rates aren't in the simulation.", "RhCp(CO)2": {"fastest_at_400_°C": "RhCp(CO)2 → RhCp(CO) + CO", "log10 of a ceiling on the calculated channels' forward rate per second at 200, 300 and 400 °C": {"ωB97M-V": [-5.1, -1.1, 1.8], "PBE0-D3(BJ)": [-8.3, -3.7, -0.5], "r²SCAN-D4": [-9.8, -5.0, -1.6], "ωB97M(2)": [-7.9, -3.4, -0.2], "CCSD(T)": [-7.0, -2.6, 0.5]}}, "H2O": {"fastest_at_400_°C": "H2O → OH + H", "log10 of a ceiling on the calculated channels' forward rate per second at 200, 300 and 400 °C": {"ωB97M-V": [-45.4, -36.0, -29.4], "PBE0-D3(BJ)": [-44.1, -35.0, -28.5], "r²SCAN-D4": [-44.1, -34.9, -28.5], "ωB97M(2)": [-45.7, -36.3, -29.6], "CCSD(T)": [-45.7, -36.3, -29.6]}}}}, "simulated_growth": {"about": "Simulated every 25 °C. Growth is the metal's atoms a nm² in the last cycle, and counts from 0.15. It's unlimited, as in chemical vapour deposition, if it's over 30 or if a dose of the precursor by itself still deposits over a quarter as much after 200 to 1,900 s of it, on the shared steps, which lack any traps or routes that this cycle's add. That deposit may then still be changing, by tenfold or more. What one reactant deposits otherwise is named at about that share, and etching is a net loss of the metal. Such rates assume an endless supply of gas. Self-limited growth needn't be saturated, since the cycle may clear the residues that stop a reactant by itself. A window is where growth is self-limited, the metal's share of the deposit is within 9 at.% of the film's, the precursor doesn't go on depositing with its residues, and no foreign solid is named. One is named only if it's favoured at the end of every dose (in unlimited growth, of the precursor's), among the elements and the incomplete set of compounds, nearly all binary, that were calculated. The face also has to hold over one atom a nm² of each of its foreign elements, even if only in whole ligands, so a solid may be favoured within a window too. Of several, the one that gains most for each of its atoms is named, though another may be more stable. All four functionals put every checked deposition from a halide, a carbonyl or RuO4 too far uphill, by about half of its enthalpy's mean size, so a lack of growth, or etching, may be false even where they agree.", "doubt": "In the model all sites are alike, and each fragment and top has the best place that was found, so on this face every site can act as the step's edge, and the terraces have no paths of their own. As the precursor lands, a ligand already lets go of much of its hold on the metal, so its binding includes that, and its first barriers aren't those of the whole molecule. Whether a search finds such a form is partly chance, and can make similar precursors' binding differ by over 2 eV. The precursor's carbon has no sink in the model's main runs, so any that stays shuts the face, and limits the growth by assumption. A lack of deposition by the precursor alone, or a window's upper end, is therefore no sign that it's stable. In the other limit, if its carbon can also become graphite with no barrier, which may be too easy, the precursor alone first goes on depositing at 350 °C in rev-vdW-DF2. Only bare C atoms and chains become graphite, so any other fragments can jam the face, and delay that by over 100 K. Whether rev-vdW-DF2 has a window rests on which adsorbates are assumed to crowd each other.", "rev-vdW-DF2": {"outcomes": {"50 to 200 °C": "no growth of Rh, with solid C favoured", "225 to 650 °C": "self-limited growth"}, "°C": [100, 150, 200, 250, 300, 350, 400], "Rh in a cycle": [0, 0, 0, 3.4, 3.9, 4.0, 4.0], "Rh from the precursor alone, with no sink for its carbon": [0, 0, 0, 0, 0, 0, 0.025], "Rh from the precursor alone, if its residues can form solids, and its carbon graphite, with no barrier": [0, 0, 0.008, 0, 0, 5.7, 5.9], "C left in broken ligands by its first dose": [19, 19, 19, 19, 18, 18, 17], "at_200_°C_where_the_cycles_give_no_growth": {"left_on_each_nm2": {"O*": 7.4, "CHCHC*": 5.7}, "most_limiting_step": "The face is still slowly filling with C and O, of which the doses remove less than they bring."}}, "r²SCAN+rVV10": {"outcomes": {"50 to 200 °C": "no growth of Rh, with solid C favoured", "225 °C": "no growth of Rh", "250 to 650 °C": "self-limited growth"}, "°C": [100, 150, 200, 250, 300, 350, 400], "Rh in a cycle": [0, 0, 0, 0.93, 3.8, 4.0, 4.1], "Rh from the precursor alone, with no sink for its carbon": [0, 0, 0, 0, 0, 0, 0], "Rh from the precursor alone, if its residues can form solids, and its carbon graphite, with no barrier": [0, 0, 0.011, 0, 0, 0, 5.7], "C left in broken ligands by its first dose": [15, 19, 19, 19, 18, 18, 17], "at_225_°C_where_the_cycles_give_no_growth": {"left_on_each_nm2": {"O*": 11, "CHCHC*": 5.7}, "most_limiting_step": "The face is still slowly filling with C and O, of which the doses remove less than they bring."}}, "optB88-vdW": {"outcomes": {"50 to 200 °C": "no growth of Rh, with solid C favoured", "225 to 650 °C": "self-limited growth"}, "°C": [100, 150, 200, 250, 300, 350, 400], "Rh in a cycle": [0, 0, 0, 3.8, 4.2, 4.4, 4.5], "Rh from the precursor alone, with no sink for its carbon": [0, 0, 0, 0, 0, 0.0073, 0.031], "Rh from the precursor alone, if its residues can form solids, and its carbon graphite, with no barrier": [0, 0, 0.0061, 0, 0, 5.7, 5.8], "C left in broken ligands by its first dose": [19, 19, 19, 19, 18, 17, 17], "at_200_°C_where_the_cycles_give_no_growth": {"left_on_each_nm2": {"O*": 9.2, "CHCHC*": 5.7}, "most_limiting_step": "The face is still slowly filling with C and O, of which the doses remove less than they bring."}}, "RPBE": {"outcomes": {"50 °C": "no growth of Rh", "75 to 225 °C": "no growth of Rh, with solid C favoured", "250 to 275 °C": "self-limited growth, with solid C favoured", "300 to 650 °C": "self-limited growth"}, "°C": [100, 150, 200, 250, 300, 350, 400], "Rh in a cycle": [0, 0.026, 0, 0.31, 3.8, 3.9, 3.7], "Rh from the precursor alone, with no sink for its carbon": [0, 0.008, 0, 0, 0, 0.011, 0], "Rh from the precursor alone, if its residues can form solids, and its carbon graphite, with no barrier": [0.011, 0, 0, 0, 7.2, 6.4, 8.7], "still_changing_in_the_last_cycle": "175 °C", "C left in broken ligands by its first dose": [5.0, 14, 14, 14, 14, 14, 12], "at_225_°C_where_the_cycles_give_no_growth": {"left_on_each_nm2": {"CHCHC*": 5.7, "O*": 4.9}, "most_limiting_step": "CHCHC* → CHC* + CH*, in the dose and purge of H2O. Its barrier on the bare face is 1.25 eV. Made ten times faster both ways, it raises the growth a few cycles later from 9.8e-05 to 0.0015, the most of 1 tried that pile up no residue. Over the last 20 of 200 more cycles the mean growth is 0.0016 with that haste, and 9.8e-05 without."}}, "rev-vdW-DF2, if every adsorbate crowds every other": {"50 to 375 °C": "no growth of Rh, with solid C favoured", "400 to 450 °C": "unlimited growth, with solid C favoured", "475 to 650 °C": "self-limited growth, with solid C favoured"}}, "one_simulated_cycle": {"about": "Cycle 4 of rev-vdW-DF2's simulation at 325 °C, on each nm². Only the largest amounts are given.", "doses": [{"dose": "RhCp(CO)2", "gases_given_off_less_taken_up": {"CO(g)": 9.4, "H2O(g)": 4.2, "RhCp(CO)2(g)": -4.0, "H2(g)": 0.82, "CO2(g)": 0.64, "C2H2(g)": 0.11}, "left_after_its_purge": {"CHCHC*": 2.2, "CCHCHCHC*": 1.9, "C2*": 1.0}}, {"dose": "H2O", "gases_given_off_less_taken_up": {"H2(g)": 45, "H2O(g)": -40, "CO2(g)": 16, "CO(g)": 2.0, "C2H2(g)": 0.028}, "left_after_its_purge": {"O*": 6.8}}]}, "simulated_window_up_to_400_°C": {"rev-vdW-DF2": "225 to 400 °C", "r²SCAN+rVV10": "250 to 400 °C", "optB88-vdW": "225 to 400 °C", "RPBE": "300 to 400 °C", "agreement": "All have one, and share 300 to 400 °C.", "rev-vdW-DF2, if every adsorbate crowds every other": "none", "what the precursor's own deposition leaves of each window if its carbon can also become graphite with no barrier": {"rev-vdW-DF2": "225 to 325 °C", "r²SCAN+rVV10": "250 to 375 °C", "optB88-vdW": "225 to 325 °C", "RPBE": "none"}, "caveat": "Within rev-vdW-DF2's window, a long dose of the precursor by itself favours solid C. It might go on decomposing on that solid, which the model can't show, so a real window may end far lower.", "solids_within_a_cycle": "At 325 °C rev-vdW-DF2 favours solid C after RhCp(CO)2, by 0.86 eV an atom. The model keeps such atoms on top, for another dose to remove, so a real film may be less pure, or that solid.", "self-limited growth, without the window's other conditions": {"rev-vdW-DF2": "225 to 400 °C", "r²SCAN+rVV10": "250 to 400 °C", "optB88-vdW": "225 to 400 °C", "RPBE": "250 to 400 °C"}}}